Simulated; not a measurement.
{"formula": "Rb4ZnSb2", "space_group": "R-3m", "property": "band gap", "method": {"name": "HSE06, without phonons or spin–orbit coupling, but for the values that name the coupling", "program": "dft", "known_error": "In our tests on 150 semiconductors to which it gave 1 to 4 eV, HSE06 missed the measured gap by 0.3 eV on average, and was up to about 1 eV too narrow in ionic ones."}, "notes": ["The change that spin–orbit coupling makes to the gap is from HSE06 made self-consistent with it.", "In our tests on 16 gaps under 4 eV, HSE06 with the coupling was 0.2 eV narrower than measured on average, and it can be 1 eV narrower in an ionic crystal.", "Coordinates of k are in the reciprocal axes of the conventional cell."], "structure": {"cell": {"a": 6.184, "c": 29.403}, "sites": [["Rb", "6c", 0, 0, 0.2081], ["Rb", "6c", 0, 0, 0.3755], ["Zn", "3a", 0, 0, 0], ["Sb", "6c", 0, 0, 0.0839]], "relaxed_in": "r²SCAN+rVV10", "starting_structure": "a calculated one, made by putting other elements into a structure from the Materials Project or the Crystallography Open Database and relaxing it with the learned potential PET-OMat"}, "values": {"band_gap_eV": 1.44, "gap_type": "indirect", "valence_top_at": "zone-boundary point k = (0.5, 0, 0.5)", "conduction_bottom_at": "Γ", "least_direct_gap_eV": 1.51, "least_direct_gap_at": "Γ", "band_gap_with_spin_orbit_eV": 1.34, "gap_type_with_spin_orbit": "direct, or nearly so", "least_direct_gap_with_spin_orbit_eV": 1.34}, "ground_state": {"method": "r²SCAN+rVV10", "program": "dft", "energy_above_hull_meV_per_atom": 8, "band_gap_eV": 1.16, "band_gap_with_spin_orbit_eV": 1.08, "magnetic_order": "none"}, "notes_on_the_results": {"notes": ["The remaining notes are on the crystal's structure and ground state.", "The crystal lies 8 meV per atom above another structure of this formula, one from our own calculations in space group C222_1."]}, "run_times": {"this_property": ["HSE06 single point with band energies, 2 runs (7 atoms): 7 s (16 k-points, bands at 1 k-point) and 16 s (49 k-points, bands at 3 k-points) on 16 vCPUs (AMD EPYC).", "HSE06+SOC single point with band energies (7 atoms, 16 k-points, bands at 1 k-point): 42 s on 16 vCPUs (AMD EPYC).", "Together these used 17 vCPU-minutes."]}}